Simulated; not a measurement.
{"formula": "SrNi2TeO6", "space_group": "R3", "property": "orbital make-up of the electronic states", "method": {"name": "r²SCAN+U (U = 2.4 eV on Ni), with Löwdin's projections of the states", "program": "our DFT code", "known_error": "In our tests on eleven compounds of Cr to Ni, VASP's U, which acts on other orbitals than our DFT code's, gave the d states 1 to 9 points more of the valence edge, in one made the lowest empty state another band's, and moved the d states' centre up by up to 0.4 eV and the anion's p down by up to 0.6 in the five where those were compared, while another choice of orbitals often changes a share by 10 to 60% of itself."}, "notes": ["Our DFT code projects the states on free atoms' orbitals, made orthogonal by Löwdin's method, and our own script averages over energy, so counts and shares are approximate.", "A shell's centre is the mean energy of the middle 80% of its filled states, over all its element's atoms, and its marks are the means around their 10% and 90% points. Its count includes its share of the bonds, so a formally empty shell has one too.", "What a shell has below the lowest energy that is counted, as in the 2s bands of N, O and F, is left out, so its count can be short.", "Energies are from the valence-band top, and states are counted down to −12 eV, or −17 for Te 5s. A shell may have gaps between its marks, so its centre is a mean and needn't be a level. Weight in a distant band can pull a mark far out, and the centre too.", "The U lowers the filled states of the shell that it acts on and raises the empty ones, so these figures depend on its size.", "The shares of the highest filled and the lowest empty state are means over any states that are degenerate with them. Those within 0.3 eV can differ, since a flatter band nearby can outweigh that state.", "The empty d shell of Sr is projected on for the shares, and not for the counts.", "The d shell of Sr is wide enough to take in part of the neighbours' states, so its weight in the filled states can be too high.", "These states are calculated without spin–orbit coupling, which would split Te 5p.", "The remaining notes are on the crystal's structure and ground state.", "In our tests on oxides of divalent Mn or Ni, the gap in r²SCAN with a U was mostly too narrow, by up to 1.8 eV.", "r²SCAN+U can choose the wrong magnetic order, or give one to a crystal that really has none."], "caution": "Some of these results are doubtful; see the notes after them.", "structure": {"cell": {"a": 5.451, "c": 13.595}, "sites": [["Sr", "3a", 0, 0, 0], ["Ni", "3a", 0, 0, 0.2462], ["Ni", "3a", 0, 0, 0.5446], ["Te", "3a", 0, 0, 0.749], ["O", "9b", 0.0182, 0.6286, 0.4918], ["O", "9b", 0.1165, 0.3644, 0.3212]], "relaxed_in": "r²SCAN+U (U = 2.4 eV on Ni)", "starting_structure": "a calculated one from the Open Quantum Materials Database"}, "values": {"filled_shells": {"Ni 3d": {"electrons_per_atom": 8.2, "centre_eV": -2.7, "lower_mark_eV": -5.0, "upper_mark_eV": -0.9}, "Te 5s": {"electrons_per_atom": 0.7, "centre_eV": -9.76, "lower_mark_eV": -10.1, "upper_mark_eV": -7.1}, "Te 5p": {"electrons_per_atom": 1.2, "centre_eV": -5.65, "lower_mark_eV": -6.5, "upper_mark_eV": -2.8}, "O 2p": {"electrons_per_atom": 5.1, "centre_eV": -2.6, "lower_mark_eV": -5.9, "upper_mark_eV": -0.6}}, "shares_within_0.3_eV_of_the_valence_band_top_percent": {"O 2p": 78, "Ni 3d": 19, "Sr 4d": 1, "the rest": 2}, "shares_within_0.3_eV_of_the_conduction_band_bottom_percent": {"O 2p": 28, "Te 5s": 21, "Ni 3d": 1, "Sr 4d": 1, "Te 5p": 1, "the rest": 48}, "shares_of_the_highest_filled_state_percent": {"O 2p": 77, "Ni 3d": 20, "Sr 4d": 1, "the rest": 2}, "shares_of_the_lowest_empty_state_percent": {"O 2p": 24, "Te 5s": 21, "Ni 3d": 1, "the rest": 54}}, "ground_state": {"method": "r²SCAN+U", "program": "our DFT code", "energy_above_hull_meV_per_atom": 107, "magnetic_order": "antiferromagnetic"}, "repeats": [{"of": "the analysis of the shells", "report": ["Our own script projected VASP's r²SCAN+U states of our DFT code's structure on free atoms' orbitals, made orthogonal by Löwdin's method, so counts and shares are approximate.", "Filled states per atom, of the shells that this analysis covers, with their centre, and in brackets their mean energies around the 10% and the 90% mark: Ni 3d, 8.2 electrons at −2.34 eV (−4.73 to −0.70); Te 5s, 0.7 electrons at −9.81 eV (−10.19 to −7.16); Te 5p, 1.2 electrons at −5.71 eV (−6.51 to −2.83); O 2p, 5.2 electrons at −2.65 eV (−5.88 to −0.61).", "Energies are from the valence-band top, and states are counted down to −12 eV, or −17 for Te 5s. A shell may have gaps between its marks, and a little weight in a distant band can pull either one far out.", "VASP's U acts on other orbitals than our DFT code's. In our tests on eleven crystals it gave the metal's d states 1 to 9 percentage points more of the valence edge, and in one the lowest empty state was another band's. It put the d states' centre up to 0.4 eV higher in the five where that was compared, and in two of those the anion's p centre 0.3 to 0.6 eV lower."]}, {"of": "the analysis of the band edges", "report": ["Our own script projected VASP's r²SCAN+U states of our DFT code's structure on free atoms' orbitals, made orthogonal by Löwdin's method, so counts and shares are approximate.", "States within 0.3 eV of the valence-band top: 75% O 2p, 22% Ni 3d and 1% Sr 4d. The highest filled state itself is 74% O 2p, 24% Ni 3d and 1% Sr 4d.", "States within 0.3 eV of the conduction-band bottom: 28% O 2p, 21% Te 5s, 1% Ni 3d, 1% Sr 4d, 1% Te 5p and 48% in other orbitals. The lowest empty state itself is 25% O 2p, 21% Te 5s, 1% Ni 3d and 53% in other orbitals.", "The analysis covers only Sr 4d, Ni 3d, Te 5s, Te 5p and O 2p, so any other shell, such as the s of Sr and Ni, counts among the other orbitals, however large its part.", "VASP's U acts on other orbitals than our DFT code's. In our tests on eleven crystals it gave the metal's d states 1 to 9 percentage points more of the valence edge, and in one the lowest empty state was another band's. It put the d states' centre up to 0.4 eV higher in the five where that was compared, and in two of those the anion's p centre 0.3 to 0.6 eV lower."]}], "notes_on_the_results": {"notes": ["The rest of the states lies in shells that aren't named, such as most elements' outer s, or in no orbital, as between the atoms. At the conduction-band bottom it is so large that the named shells are a poor description. Most metals' empty p shells aren't projected on, so their neighbours' counts and shares take in part of that weight.", "The remaining notes are on the crystal's structure and ground state.", "The crystal lies 107 meV per atom above another structure of this formula, one from our own calculations in space group C2/m."]}, "run_times": {"this_property": ["Our DFT code, r²SCAN+U single point with density of states, 2 runs (20 atoms, 100 k-points, 700-point k-mesh for the density of states, spin-polarised): 3.8 to 4.8 min each on 16 vCPUs (AMD EPYC).", "Of these, the runs added for the analysis of the shells (methods run: r²SCAN+U) used 61 vCPU-minutes.", "Of these, the runs added for the analysis of the band edges (methods run: r²SCAN+U) used 76 vCPU-minutes.", "A calculation may also rest on runs that weren't added for it."]}}